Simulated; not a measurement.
{"subject": "A step of wet etching: the Si–N bond of Si(OSiH₃)₃–NHSiH₃, attacked in water by H₂F₃⁻, with 3 further water molecules", "context": "The cluster is a free molecule that stands for one site of silicon oxynitride, with no lattice to hold it. The etchant is met in concentrated HF. Clusters and etchants are crossed systematically, so this needn't be a workable etch, and one step's rate isn't a film's etch rate.", "cluster_smiles": "[SiH3]O[Si:1](O[SiH3])(O[SiH3])[NH:2][SiH3]", "etchant_smiles": "[F-:3].F.F", "numbered_atoms": "1 is the centre, 2 leaves it, and 3 or an atom like it attacks. Protons on N, O, S and halogens are free to move, so the names are of the starting forms.", "total_charge": -1, "method": {"search": "A learned potential (OrbMol-v2), with a correction for the solvent that we fitted to DFT, searched at random for the complexes, intermediates and saddles, with protons passing directly or by way of the other molecules. It kept only paths on which the named etchant breaks the named bond, though a water may bind the centre too, and which leave the cluster's other bonds whole. So an attack by another of the molecules, on another bond or on a capping group may be faster. Most of that search ran on a quicker network that we taught to copy the potential, which then refined the lowest. All structures are closed shells, so no path by way of radicals, or of the solid's own electrons and holes, was searched.", "structures_and_vibrations": "B3LYP-D4 in PySCF, in a C-PCM continuum of water with SMD's radii (but at least 2 Å for metals), then converged the lowest candidates, followed each saddle downhill to both its ends by relaxations in short steps, and gave the vibrations, by differences of its forces. Its basis is def2-SVP on H to F, and def2-TZVP on heavier atoms without the main groups' f functions, with diffuse functions on N, chalcogens and halogens. Every structure, vibration and energy here is from DFT or beyond. ", "energies": "Final energies are single points by PySCF, in the def2-TZVPD basis with density fitting, in SMD's continuum of water at 25 °C, with SMD18's radii for Br and I and at least 2 Å for each metal. Elements past Kr have def2's scalar-relativistic core potentials, and there is no other relativity, no spin–orbit coupling and no counterpoise correction. The second continuum is C-PCM, with 1.2 times the van der Waals radii (1.32 Å for H, and at least 2.4 Å for metals) and no surface tensions. The values in a vacuum are on the same structures. There most ions with two or more negative charges don't bind their last electrons, which only the basis holds in. CCSD(T) is a composite estimate of its basis limit in a vacuum, with ωB97M-V's solvation energy added: Hartree–Fock in quadruple zeta, MP2's correlation extrapolated from triple and quadruple zeta (both by PySCF), and Psi4's DLPNO-CCSD(T) less its local MP2 in triple zeta, with its normal cut-offs, but for a tight one on pairs and looser ones on triples. The bases are jun-cc-pV(n+d)Z for H, B to F and Al to Cl, cc-pwCVnZ for the d block, and aug-cc-pwCVnZ less its highest diffuse shell for the heavier p block, with core potentials from Cu on. The d block's outer cores and the heavier p block's d shells are correlated, and other cores are frozen. On 14 small reactions of ours, the local approximation was 0.014 eV (0.6% of their mean size) from canonical CCSD(T) on average, and at most 0.04 eV (3%), and bound every complex a little too weakly.", "charges_and_bond_orders": "Charges, Wiberg's bond orders (both in intrinsic atomic orbitals) and frontier levels are ωB97M-V's in SMD. Atoms are numbered by their lines in that point's own structure, and angles are in degrees.", "free_energies": "A free energy adds to each method's energy the zero-point and thermal terms of a rigid rotor and harmonic oscillator, with Grimme's free-rotor entropy for soft modes, at 1 mol/L. Each state is the lowest arrangement that was found for it, with no symmetry number or entropy of conformers, so values are for one bond. Changes of conformer and of hydrogen bonds, the moves of protons away from an intermediate's centre or within the reactants' and products' complexes, and a metal's uptake of water are all taken to be fast.", "barriers_and_rates": "The barrier is the largest rise in free energy along the path, from the separate reactants, their complex, or any intermediate that is reached before that rise's top. B3LYP-D4, with estimated thermal terms, judges which minima off the path are so reached. But where such a minimum seemed deep enough to raise the barrier, and its way in lay within about 30 kJ/mol of that top, ωB97M-V at 25 °C settles it for all methods. Every method's barrier is along the path that is lowest by ωB97M-V, which needn't be its own lowest. Rates are Eyring's, with no tunnelling or recrossing. The continuum is that of pure water at 25 °C at every temperature, which is a rough stand-in for a hot or concentrated bath, and its own entropy is counted in the energy. Bringing molecules together costs a gas's entropy here, so a barrier from the separate reactants probably grows too fast with temperature, by roughly 15 kJ/mol in 100 K, and these rates give no reliable activation energy."}, "known_errors": "These calculations missed their check against measurements, in every method. On 31 measured rates of molecules in water, ωB97M-V's barriers are 13 kJ/mol (17%) off on average, which is over a hundredfold in rate. It orders 49 of 53 clearly different pairs of molecules' rates rightly, but its differences are about as far off as the measured ones are large. Against 19 etch rates of Si, Ge and their compounds, each taken as one site's barrier, it's 27 kJ/mol (30%) off, and orders only 16 of 21 clear pairs rightly, so it doesn't predict selectivities. Its 22 activation energies are 30 kJ/mol (51%) too low on average. No molecule tested an oxidation, fluoride's attack on Si, or any bond of Si or Ge but Si–O, and nothing tested HfO₂, ZrO₂, a low-k film or any III–V compound but AlN. For Si–N bonds, ωB97M-V's barriers are 38 kJ/mol (40%) too low on average against six etch rates of silicon nitride, and they wrongly make it faster than silica in dilute HF. In our own tests, three new searches in place of the one, with an earlier and less thorough way of following them up, moved 102 barriers by 4 kJ/mol (6%) on average, 13 of them by over 10, and by at most 26. Converging and vibrating the structures again in a triple-zeta basis on every atom moved 21 smaller cases' barriers by 1.2 kJ/mol (1.4%) on average, and by at most 4. The forces leave out the grid's response. Adding it, on a finer grid, moved 34 structures' free energies by 0.3 kJ/mol on average (0.4% of a typical barrier), and by at most 3.", "separate_reactants": {"about": "The zero of every level is the cluster alone at 1 mol/L, and the etchant together with its waters at 1 mol/L, each in the continuum.", "cluster": {"centre": "Si3", "centre's_charge": 1.9, "centre's_neighbours": [{"atoms": "Si3–N2", "group": "NH(Si), which leaves", "length_ang": 1.697, "bond_order": 0.79, "charge": -1.2, "hydrogen_bonds_accepted": 0}, {"atoms": "Si3–O4", "group": "O(Si)", "length_ang": 1.627, "bond_order": 0.72, "charge": -1.01, "hydrogen_bonds_accepted": 0, "angle_from_the_leaving_atom": 106}, {"atoms": "Si3–O6", "group": "O(Si)", "length_ang": 1.635, "bond_order": 0.71, "charge": -1.01, "hydrogen_bonds_accepted": 0, "angle_from_the_leaving_atom": 114}, {"atoms": "Si3–O8", "group": "O(Si)", "length_ang": 1.626, "bond_order": 0.73, "charge": -1.01, "hydrogen_bonds_accepted": 0, "angle_from_the_leaving_atom": 112}], "highest_filled_eV": -9.997, "lowest_empty_eV": 0.778}, "etchant_with_its_waters": {"molecules": "HF₂⁻ + HF + 3 H₂O", "highest_filled_eV": -11.493}}, "mechanism": "associative: the centre takes a new group, and the bond breaks afterwards", "lowest_path_found": [{"point": "the reactants' complex", "molecules": "Si₅H₁₃NO₃ + HF₂⁻ + HF + 3 H₂O", "free_energy_at_25_C_kJ_per_mol": {"ωB97M-V": 25.9, "PBE0-D3(BJ)": 27.2, "r²SCAN-D4": 18.8, "LC-ωPBE-D3(BJ)": 31.9, "ωB97M-V in C-PCM": 33.1}, "energy_without_thermal_terms_by_ωB97M-V_kJ_per_mol": -42.1, "centre": "Si3", "centre's_charge": 1.88, "centre's_neighbours": [{"atoms": "Si3–N8", "group": "NH(Si), which leaves", "length_ang": 1.691, "bond_order": 0.8, "charge": -1.22, "hydrogen_bonds_accepted": 0}, {"atoms": "Si3–O2", "group": "O(Si)", "length_ang": 1.626, "bond_order": 0.73, "charge": -1.01, "hydrogen_bonds_accepted": 0, "angle_from_the_leaving_atom": 114}, {"atoms": "Si3–O4", "group": "O(Si)", "length_ang": 1.639, "bond_order": 0.7, "charge": -1.0, "hydrogen_bonds_accepted": 1, "angle_from_the_leaving_atom": 112}, {"atoms": "Si3–O6", "group": "O(Si)", "length_ang": 1.626, "bond_order": 0.72, "charge": -1.01, "hydrogen_bonds_accepted": 0, "angle_from_the_leaving_atom": 107}]}, {"point": "saddle 1", "what": "Between the two ends of its descents, Si3–F12 forms, H29 moves from F12 to O13 and H32 moves from O13 to F11.", "unstable_mode_per_cm": "113i", "that_mode_mostly_changes": ["Si3–F12"], "free_energy_at_25_C_kJ_per_mol": {"ωB97M-V": 50.8, "PBE0-D3(BJ)": 60.0, "r²SCAN-D4": 43.4, "LC-ωPBE-D3(BJ)": 59.1, "ωB97M-V in C-PCM": 63.2}, "energy_without_thermal_terms_by_ωB97M-V_kJ_per_mol": -27.7, "centre": "Si3", "centre's_charge": 1.85, "centre's_neighbours": [{"atoms": "Si3–N8", "group": "NH(Si), which leaves", "length_ang": 1.7, "bond_order": 0.8, "charge": -1.18, "hydrogen_bonds_accepted": 0}, {"atoms": "Si3–O2", "group": "O(Si)", "length_ang": 1.67, "bond_order": 0.65, "charge": -1.02, "hydrogen_bonds_accepted": 0, "angle_from_the_leaving_atom": 99}, {"atoms": "Si3–O4", "group": "O(Si)", "length_ang": 1.66, "bond_order": 0.67, "charge": -0.99, "hydrogen_bonds_accepted": 1, "angle_from_the_leaving_atom": 119}, {"atoms": "Si3–O6", "group": "O(Si)", "length_ang": 1.636, "bond_order": 0.72, "charge": -1.0, "hydrogen_bonds_accepted": 0, "angle_from_the_leaving_atom": 119}, {"atoms": "Si3–F12", "group": "F", "length_ang": 2.339, "bond_order": 0.15, "charge": -0.67, "hydrogen_bonds_accepted": 1, "angle_from_the_leaving_atom": 81}], "other_changing_bonds": [{"atoms": "F11–H32", "length_ang": 1.118, "bond_order": 0.43}, {"atoms": "F12–H29", "length_ang": 1.444, "bond_order": 0.19}, {"atoms": "O13–H29", "length_ang": 1.032, "bond_order": 0.65}, {"atoms": "O13–H32", "length_ang": 1.235, "bond_order": 0.4}]}, {"point": "intermediate 1", "what": "an adduct", "molecules": "Si₅H₁₃NO₃F⁻ + 2 HF + 3 H₂O", "free_energy_at_25_C_kJ_per_mol": {"ωB97M-V": 31.3, "PBE0-D3(BJ)": 36.9, "r²SCAN-D4": 21.3, "LC-ωPBE-D3(BJ)": 38.7, "ωB97M-V in C-PCM": 38.7}, "energy_without_thermal_terms_by_ωB97M-V_kJ_per_mol": -50.0, "centre": "Si3", "centre's_charge": 1.84, "centre's_neighbours": [{"atoms": "Si3–N8", "group": "NH(Si), which leaves", "length_ang": 1.751, "bond_order": 0.71, "charge": -1.16, "hydrogen_bonds_accepted": 1}, {"atoms": "Si3–O2", "group": "O(Si)", "length_ang": 1.669, "bond_order": 0.68, "charge": -1.01, "hydrogen_bonds_accepted": 0, "angle_from_the_leaving_atom": 120}, {"atoms": "Si3–O4", "group": "O(Si)", "length_ang": 1.674, "bond_order": 0.66, "charge": -1.0, "hydrogen_bonds_accepted": 0, "angle_from_the_leaving_atom": 122}, {"atoms": "Si3–O6", "group": "O(Si)", "length_ang": 1.764, "bond_order": 0.53, "charge": -1.0, "hydrogen_bonds_accepted": 1, "angle_from_the_leaving_atom": 92}, {"atoms": "Si3–F12", "group": "F", "length_ang": 1.781, "bond_order": 0.42, "charge": -0.62, "hydrogen_bonds_accepted": 0, "angle_from_the_leaving_atom": 87}]}, {"point": "saddle 2", "what": "Between the two ends of its descents, H31 moves from O13 to N8.", "unstable_mode_per_cm": "946i", "that_mode_mostly_changes": ["N8–H31", "O13–H31"], "free_energy_at_25_C_kJ_per_mol": {"ωB97M-V": 44.7, "PBE0-D3(BJ)": 47.9, "r²SCAN-D4": 35.1, "LC-ωPBE-D3(BJ)": 48.0, "ωB97M-V in C-PCM": 61.2}, "energy_without_thermal_terms_by_ωB97M-V_kJ_per_mol": -34.7, "centre": "Si3", "centre's_charge": 1.86, "centre's_neighbours": [{"atoms": "Si3–N8", "group": "NH(Si), which leaves", "length_ang": 1.803, "bond_order": 0.62, "charge": -1.06, "hydrogen_bonds_accepted": 1}, {"atoms": "Si3–O2", "group": "O(Si)", "length_ang": 1.659, "bond_order": 0.7, "charge": -1.0, "hydrogen_bonds_accepted": 0, "angle_from_the_leaving_atom": 120}, {"atoms": "Si3–O4", "group": "O(Si)", "length_ang": 1.66, "bond_order": 0.69, "charge": -1.0, "hydrogen_bonds_accepted": 0, "angle_from_the_leaving_atom": 120}, {"atoms": "Si3–O6", "group": "O(Si)", "length_ang": 1.758, "bond_order": 0.54, "charge": -1.01, "hydrogen_bonds_accepted": 1, "angle_from_the_leaving_atom": 91}, {"atoms": "Si3–F12", "group": "F", "length_ang": 1.767, "bond_order": 0.43, "charge": -0.6, "hydrogen_bonds_accepted": 1, "angle_from_the_leaving_atom": 86}], "other_changing_bonds": [{"atoms": "N8–H31", "length_ang": 1.321, "bond_order": 0.4}, {"atoms": "O13–H31", "length_ang": 1.201, "bond_order": 0.44}]}, {"point": "intermediate 2", "what": "an adduct", "molecules": "Si₅H₁₄NO₃F + HF₂⁻ + 3 H₂O", "free_energy_at_25_C_kJ_per_mol": {"ωB97M-V": -0.8, "PBE0-D3(BJ)": 11.7, "r²SCAN-D4": -0.4, "LC-ωPBE-D3(BJ)": 6.7, "ωB97M-V in C-PCM": 13.6}, "energy_without_thermal_terms_by_ωB97M-V_kJ_per_mol": -85.1, "centre": "Si3", "centre's_charge": 1.87, "centre's_neighbours": [{"atoms": "Si3–N8", "group": "NH₂(Si), which leaves", "length_ang": 1.94, "bond_order": 0.46, "charge": -0.95, "hydrogen_bonds_accepted": 0}, {"atoms": "Si3–O2", "group": "O(Si)", "length_ang": 1.652, "bond_order": 0.7, "charge": -1.01, "hydrogen_bonds_accepted": 0, "angle_from_the_leaving_atom": 88}, {"atoms": "Si3–O4", "group": "O(Si)", "length_ang": 1.664, "bond_order": 0.68, "charge": -1.0, "hydrogen_bonds_accepted": 1, "angle_from_the_leaving_atom": 90}, {"atoms": "Si3–O6", "group": "O(Si)", "length_ang": 1.67, "bond_order": 0.66, "charge": -1.0, "hydrogen_bonds_accepted": 1, "angle_from_the_leaving_atom": 88}, {"atoms": "Si3–F10", "group": "F", "length_ang": 1.73, "bond_order": 0.48, "charge": -0.61, "hydrogen_bonds_accepted": 0, "angle_from_the_leaving_atom": 179}]}, {"point": "saddle 3", "what": "Between the two ends of its descents, Si3–N8 breaks.", "unstable_mode_per_cm": "152i", "that_mode_mostly_changes": ["Si3–N8"], "free_energy_at_25_C_kJ_per_mol": {"ωB97M-V": 12.1, "PBE0-D3(BJ)": 28.1, "r²SCAN-D4": 12.9, "LC-ωPBE-D3(BJ)": 24.5, "ωB97M-V in C-PCM": 25.8}, "energy_without_thermal_terms_by_ωB97M-V_kJ_per_mol": -57.2, "centre": "Si3", "centre's_charge": 1.95, "centre's_neighbours": [{"atoms": "Si3–N8", "group": "NH₂(Si), which leaves", "length_ang": 2.495, "bond_order": 0.17, "charge": -0.97, "hydrogen_bonds_accepted": 0}, {"atoms": "Si3–O2", "group": "O(Si)", "length_ang": 1.631, "bond_order": 0.71, "charge": -1.0, "hydrogen_bonds_accepted": 1, "angle_from_the_leaving_atom": 81}, {"atoms": "Si3–O4", "group": "O(Si)", "length_ang": 1.613, "bond_order": 0.74, "charge": -1.0, "hydrogen_bonds_accepted": 0, "angle_from_the_leaving_atom": 79}, {"atoms": "Si3–O6", "group": "O(Si)", "length_ang": 1.618, "bond_order": 0.73, "charge": -1.0, "hydrogen_bonds_accepted": 0, "angle_from_the_leaving_atom": 81}, {"atoms": "Si3–F10", "group": "F", "length_ang": 1.65, "bond_order": 0.57, "charge": -0.6, "hydrogen_bonds_accepted": 0, "angle_from_the_leaving_atom": 179}]}, {"point": "the products' complex", "molecules": "Si₄H₉O₃F₂⁻ + SiH₆N⁺ + F⁻ + 3 H₂O", "free_energy_at_25_C_kJ_per_mol": {"ωB97M-V": -26.9, "PBE0-D3(BJ)": -6.9, "r²SCAN-D4": -28.8, "LC-ωPBE-D3(BJ)": -12.4, "ωB97M-V in C-PCM": -7.6}, "energy_without_thermal_terms_by_ωB97M-V_kJ_per_mol": -116.2, "centre": "Si3", "centre's_charge": 1.92, "centre's_neighbours": [{"atoms": "Si3–N8", "group": "NH₃(Si), which leaves", "length_ang": 3.764, "bond_order": 0, "charge": -0.79, "hydrogen_bonds_accepted": 0}, {"atoms": "Si3–O2", "group": "O(Si)", "length_ang": 1.674, "bond_order": 0.66, "charge": -1.0, "hydrogen_bonds_accepted": 1}, {"atoms": "Si3–O4", "group": "O(Si)", "length_ang": 1.657, "bond_order": 0.7, "charge": -1.01, "hydrogen_bonds_accepted": 0}, {"atoms": "Si3–O6", "group": "O(Si)", "length_ang": 1.676, "bond_order": 0.66, "charge": -1.0, "hydrogen_bonds_accepted": 2}, {"atoms": "Si3–F11", "group": "F", "length_ang": 1.754, "bond_order": 0.45, "charge": -0.62, "hydrogen_bonds_accepted": 0}, {"atoms": "Si3–F12", "group": "F", "length_ang": 1.699, "bond_order": 0.49, "charge": -0.62, "hydrogen_bonds_accepted": 0}]}], "barrier": {"at_25_C_kJ_per_mol": {"ωB97M-V": 50.8, "PBE0-D3(BJ)": 60.0, "r²SCAN-D4": 43.4, "LC-ωPBE-D3(BJ)": 59.1, "ωB97M-V in C-PCM": 63.2}, "range_over_the_methods_kJ_per_mol": 19.8, "that_range_as_percent_of_ωB97M-V's_barrier": 39, "by_ωB97M-V_it_runs": "from the separate reactants to saddle 1", "its_parts_by_ωB97M-V_kJ_per_mol": {"energy_in_a_vacuum": -83.8, "the_continuum": 56.2, "zero_point_energy": 11.0, "thermal_enthalpy": -5.1, "minus_T_times_entropy": 72.6}, "the_same_rise_by_the_structures'_B3LYP-D4_kJ_per_mol": 66.9}, "rates": [{"celsius": 25, "barrier_by_ωB97M-V_kJ_per_mol": 50.8, "log10_of_the_rate_per_second_with_1_mol_per_L_of_etchant": {"ωB97M-V": 3.9, "PBE0-D3(BJ)": 2.3, "r²SCAN-D4": 5.2, "LC-ωPBE-D3(BJ)": 2.4, "ωB97M-V in C-PCM": 1.7}, "log10_of_the_dilute_rate_constant_from_the_separate_reactants_by_ωB97M-V_L_per_mol_s": 3.9}, {"celsius": 80, "barrier_by_ωB97M-V_kJ_per_mol": 63.4, "log10_of_the_rate_per_second_with_1_mol_per_L_of_etchant": {"ωB97M-V": 3.5, "PBE0-D3(BJ)": 2.1, "r²SCAN-D4": 4.6, "LC-ωPBE-D3(BJ)": 2.3, "ωB97M-V in C-PCM": 1.6}}], "net_reaction": {"about": "That bond's reaction with the neutral reagent, between separate molecules in the continuum with no explicit water, each at 1 mol/L but for water, which is pure. Against eight measured equilibria, ωB97M-V's net reactions are 28 kJ/mol (109%) too favourable for the four in which HF replaces a borate's OH, and 6 (47%) off on average for the rest. Against the NBS tables (Wagman et al., J. Phys. Chem. Ref. Data 11, Suppl. 2, 1982), ωB97M-V in SMD hydrates a lone HF 14 kJ/mol (43%) too weakly, and a water 4 kJ/mol (16%) too strongly, which by itself makes the side with HF too high.", "smiles": "F + [SiH3]N[Si](O[SiH3])(O[SiH3])O[SiH3] >> F[Si](O[SiH3])(O[SiH3])O[SiH3] + N[SiH3]", "free_energy_at_25_C_kJ_per_mol": {"ωB97M-V": -66.6, "PBE0-D3(BJ)": -61.6, "r²SCAN-D4": -71.6, "LC-ωPBE-D3(BJ)": -59.2, "CCSD(T)": -68.1, "ωB97M-V in C-PCM": -69.0}, "energy_without_thermal_terms_by_ωB97M-V_kJ_per_mol": -57.2}, "other_saddles_or_held_points": {"about": "These are the structures' own B3LYP-D4 energies, with no thermal terms, above the reactants' complex. None is on the paths above.", "list": [{"between": ["the products' complex", "an adduct"], "is_a_saddle": true, "energy_kJ_per_mol": 5.7, "changing_bonds_ang": ["Si–N 2.84"]}, {"between": ["intermediate 2", "an adduct"], "is_a_saddle": true, "energy_kJ_per_mol": 19.1, "changing_bonds_ang": ["Si–F 2.77"]}, {"between": ["the reactants' complex", "intermediate 2"], "is_a_saddle": true, "energy_kJ_per_mol": 30.9, "changing_bonds_ang": ["Si–F 2.44"]}]}, "starts_in_the_search": 8671, "series": ["Si–NHSiH₃, with NH₂ or OSiH₃ on the centre, in which what changes is the number of OSiH₃ groups on the centre", "Si(OSiH₃)₃–NHSiH₃ with each etchant"], "structures_ang": {"the separate cluster": ["Si -1.515 -2.627 -0.269", "N -1.395 -1.097 0.542", "Si -0.470 0.241 0.056", "O 0.039 -0.096 -1.452", "Si 1.338 -0.160 -2.464", "O 0.831 0.514 1.007", "Si 1.923 -0.288 1.950", "O -1.337 1.615 0.076", "Si -1.200 3.212 0.478", "H -2.203 -3.566 0.648", "H -2.288 -2.540 -1.535", "H -0.168 -3.153 -0.604", "H -1.940 -1.002 1.400", "H 2.587 -0.250 -1.671", "H 1.365 1.059 -3.306", "H 1.194 -1.359 -3.321", "H 3.128 0.563 2.068", "H 1.342 -0.527 3.292", "H 2.277 -1.586 1.326", "H -1.020 3.349 1.943", "H -0.039 3.812 -0.222", "H -2.448 3.885 0.057"], "the reactants' complex": ["Si 1.503 0.640 -2.678", "O 0.405 -0.184 -1.767", "Si 0.237 -1.193 -0.503", "O -1.213 -0.792 0.146", "Si -2.232 -1.380 1.317", "O 0.198 -2.733 -1.025", "Si 0.007 -3.748 -2.307", "N 1.493 -1.096 0.625", "Si 2.676 -2.297 1.004", "F -0.496 4.881 0.942", "F 1.208 1.482 1.805", "F -0.779 1.270 2.945", "O -1.949 1.838 -0.757", "O -2.498 3.006 1.715", "O 0.442 2.991 -0.190", "H 0.824 1.812 -3.273", "H 2.642 1.078 -1.838", "H 2.002 -0.246 -3.758", "H -1.458 -1.788 2.511", "H -2.953 -2.557 0.775", "H -3.196 -0.311 1.648", "H 0.418 -3.064 -3.557", "H -1.414 -4.157 -2.406", "H 0.857 -4.939 -2.079", "H 1.546 -0.204 1.138", "H 3.374 -2.781 -0.216", "H 2.088 -3.488 1.671", "H 3.668 -1.682 1.919", "H 0.151 1.359 2.422", "H -1.918 3.775 1.552", "H -1.769 0.902 -0.543", "H -2.294 2.218 0.086", "H -1.928 2.382 2.215", "H 0.795 2.400 0.530", "H -0.056 4.077 0.441", "H -0.379 2.528 -0.511"], "saddle 1": ["Si -0.439 -2.517 -2.669", "O -0.429 -2.453 -1.031", "Si 0.213 -1.448 0.138", "O 0.787 -0.223 -0.823", "Si 2.217 0.617 -0.845", "O 1.410 -2.372 0.763", "Si 2.307 -2.392 2.148", "N -1.193 -1.179 1.054", "Si -2.791 -1.674 0.621", "F -2.558 1.808 0.568", "F 0.601 4.006 1.098", "F 1.087 0.005 1.748", "O -0.279 2.047 2.056", "O 0.008 3.864 -1.508", "O -1.330 1.548 -1.471", "H -1.168 -3.744 -3.070", "H -1.126 -1.335 -3.249", "H 0.943 -2.576 -3.209", "H 2.491 0.907 -2.275", "H 3.321 -0.204 -0.303", "H 2.119 1.901 -0.124", "H 2.906 -3.753 2.190", "H 3.422 -1.421 2.133", "H 1.477 -2.232 3.363", "H -1.105 -0.587 1.876", "H -3.716 -1.125 1.644", "H -3.213 -1.179 -0.714", "H -2.947 -3.153 0.608", "H 0.307 1.210 1.911", "H 0.282 3.956 -0.563", "H -1.134 1.883 1.600", "H 0.205 3.065 1.551", "H 0.836 3.806 -2.008", "H -0.642 0.864 -1.322", "H -2.043 1.672 -0.329", "H -0.825 2.407 -1.556"], "intermediate 1": ["Si 0.465 2.997 -1.139", "O 0.146 1.864 0.006", "Si 0.928 0.470 0.488", "O 1.998 0.575 1.770", "Si 3.587 0.955 1.923", "O -0.394 0.064 1.583", "Si -0.312 -0.421 3.148", "N 0.724 -1.010 -0.427", "Si 1.962 -1.731 -1.414", "F -3.856 -1.551 0.419", "F -2.560 1.437 -1.866", "F 2.266 0.857 -0.623", "O -1.234 -0.456 -2.409", "O -2.822 0.567 0.672", "O -2.865 -2.525 -1.900", "H 1.720 3.734 -0.850", "H -0.654 3.970 -1.113", "H 0.552 2.412 -2.499", "H 4.463 -0.010 1.215", "H 3.876 2.326 1.433", "H 3.903 0.899 3.372", "H -1.684 -0.839 3.538", "H 0.594 -1.584 3.330", "H 0.111 0.664 4.069", "H 0.091 -1.681 0.008", "H 3.288 -1.825 -0.754", "H 2.129 -1.032 -2.711", "H 1.509 -3.119 -1.706", "H -1.952 0.600 -2.127", "H -1.885 0.414 0.995", "H -0.523 -0.558 -1.720", "H -3.388 -0.594 0.534", "H -2.743 0.977 -0.220", "H -3.247 -2.256 -1.033", "H -1.823 -1.251 -2.272", "H -2.370 -3.339 -1.719"], "saddle 2": ["Si -1.167 1.996 1.453", "O -0.174 1.322 0.330", "Si 0.808 -0.013 0.266", "O 2.250 -0.020 1.086", "Si 3.764 0.585 0.870", "O -0.024 -0.809 1.595", "Si 0.577 -1.333 3.032", "N 0.389 -1.379 -0.834", "Si 1.396 -1.757 -2.251", "F -3.933 2.635 -1.156", "F -2.465 1.257 -2.356", "F 1.604 0.712 -1.135", "O -2.014 -1.077 -1.524", "O 0.015 2.165 -2.917", "O -2.621 -1.576 1.018", "H -2.458 1.276 1.552", "H -1.427 3.391 1.023", "H -0.524 2.020 2.790", "H 3.729 2.052 0.652", "H 4.522 0.301 2.112", "H 4.451 -0.065 -0.272", "H 1.145 -0.234 3.849", "H -0.564 -1.923 3.779", "H 1.610 -2.386 2.857", "H 0.219 -2.223 -0.277", "H 2.839 -1.699 -1.937", "H 1.054 -0.857 -3.369", "H 1.044 -3.149 -2.626", "H -2.216 -0.133 -1.836", "H 0.586 1.685 -2.287", "H -0.848 -1.175 -1.249", "H -3.292 2.037 -1.670", "H -0.893 1.849 -2.710", "H -3.223 -0.964 1.467", "H -2.444 -1.212 -0.631", "H -1.716 -1.300 1.307"], "intermediate 2": ["Si -3.185 1.624 0.814", "O -1.938 0.778 0.145", "Si -0.539 0.096 0.698", "O 0.891 0.948 0.670", "Si 1.869 1.466 1.909", "O -0.491 -1.498 1.189", "Si -1.113 -2.282 2.512", "N -0.204 -0.519 -1.111", "Si -1.082 -2.003 -1.614", "F -0.868 0.614 2.316", "F 2.489 -1.188 -1.721", "F 3.455 0.734 -2.513", "O 1.554 2.476 -1.646", "O -0.712 1.722 -2.989", "O 2.350 -2.321 0.724", "H -3.890 0.816 1.837", "H -4.124 1.941 -0.288", "H -2.707 2.889 1.423", "H 1.314 2.680 2.550", "H 2.045 0.396 2.916", "H 3.176 1.794 1.294", "H -1.040 -3.730 2.209", "H -0.313 -1.995 3.725", "H -2.524 -1.890 2.730", "H -0.436 0.254 -1.763", "H -0.294 -3.178 -1.199", "H -1.196 -1.965 -3.091", "H -2.428 -2.002 -1.008", "H 3.012 -0.184 -2.137", "H 0.811 -0.691 -1.254", "H 1.294 1.989 -0.839", "H 2.279 1.927 -2.019", "H -1.446 2.259 -2.654", "H 0.097 2.107 -2.570", "H 1.413 -2.149 0.918", "H 2.481 -1.913 -0.161"], "saddle 3": ["Si -2.670 1.559 1.102", "O -1.068 1.158 1.240", "Si -0.134 -0.098 1.702", "O 1.386 -0.053 1.166", "Si 2.982 -0.027 1.569", "O -0.879 -1.519 1.909", "Si -1.213 -2.817 2.862", "N -0.468 -0.734 -0.687", "Si 0.027 -2.384 -0.997", "F 0.112 0.314 3.281", "F 2.128 -0.260 -2.343", "F 2.695 1.690 -1.299", "O 0.404 2.853 -0.621", "O -1.377 2.109 -2.560", "O 0.123 0.305 -4.104", "H -3.341 1.382 2.411", "H -3.314 0.686 0.092", "H -2.729 2.972 0.675", "H 3.427 1.368 1.791", "H 3.188 -0.807 2.815", "H 3.755 -0.647 0.472", "H -0.171 -3.851 2.660", "H -1.248 -2.416 4.289", "H -2.534 -3.350 2.457", "H -1.445 -0.555 -0.926", "H -1.044 -3.271 -0.482", "H 1.292 -2.665 -0.283", "H 0.216 -2.687 -2.439", "H 2.423 0.702 -1.817", "H 0.102 -0.049 -1.185", "H 0.032 2.326 0.108", "H 1.267 2.422 -0.838", "H -0.729 2.425 -1.879", "H -1.629 2.904 -3.053", "H -0.424 0.940 -3.592", "H 0.857 0.076 -3.494"], "the products' complex": ["Si 2.849 -0.608 -0.943", "O 1.251 -0.591 -0.507", "Si 0.496 -0.594 0.986", "O 0.061 -2.016 1.717", "Si 0.834 -3.079 2.710", "O 0.212 0.879 1.736", "Si 0.964 1.601 3.028", "N -0.679 -0.657 -2.589", "Si -1.756 -2.060 -2.135", "F -1.830 3.334 -1.158", "F 2.067 -0.667 1.763", "F -1.012 -0.501 0.210", "O -2.236 1.587 -2.952", "O -2.345 2.185 1.164", "O 0.670 2.844 -0.564", "H 3.520 -1.849 -0.492", "H 3.568 0.577 -0.423", "H 2.857 -0.568 -2.426", "H -0.120 -4.184 2.974", "H 1.206 -2.452 4.000", "H 2.046 -3.641 2.066", "H 1.062 0.670 4.175", "H 2.308 2.100 2.659", "H 0.111 2.753 3.406", "H -1.242 0.234 -2.720", "H -0.957 -2.983 -1.313", "H -2.129 -2.678 -3.424", "H -2.938 -1.513 -1.451", "H -0.162 -0.820 -3.462", "H 0.025 -0.486 -1.840", "H -0.265 3.068 -0.820", "H -2.186 2.628 0.291", "H -1.535 1.664 1.317", "H 0.559 2.197 0.151", "H -3.171 1.339 -2.899", "H -2.103 2.287 -2.236"]}, "run_times": ["search by a learned potential (OrbMol-v2) plus a model of solvation (36 atoms): 938 s on 32 vCPUs (Intel Xeon).", "convergence of saddles, with the descents to their ends, by B3LYP-D4 in C-PCM water, in PySCF, 6 runs (36 atoms): 1,507 to 2,217 s each on 16 vCPUs (AMD EPYC, Intel Xeon).", "relaxation of the lowest candidates by B3LYP-D4 in C-PCM water, in PySCF, 4 runs (36 atoms): 917 to 1,386 s each on 16 vCPUs (AMD EPYC, Intel Xeon).", "vibrations by B3LYP-D4 in C-PCM water, in PySCF, 14 runs (36 atoms): 704 to 1,462 s each on 32 vCPUs (AMD EPYC, Intel Xeon).", "def2-TZVPD single points in PySCF, in four functionals in SMD water, and in ωB97M-V also in C-PCM and a vacuum, 10 runs (36 atoms): 1,088 to 1,807 s each on 8 vCPUs (AMD EPYC, Intel Xeon).", "search by a learned potential (OrbMol-v2) plus a model of solvation, 3 runs (14 to 22 atoms): 192 to 442 s each on 16 vCPUs (AMD EPYC).", "relaxation of the lowest candidates by B3LYP-D4 in C-PCM water, in PySCF, 2 runs (17 to 22 atoms): 213 to 299 s each on 8 vCPUs (AMD EPYC).", "vibrations by B3LYP-D4 in C-PCM water, in PySCF, 2 runs (17 to 22 atoms): 227 to 541 s each on 16 vCPUs (AMD EPYC).", "relaxation of the lowest candidates by B3LYP-D4 in C-PCM water, in PySCF, 3 runs (2 to 14 atoms): 12 to 109 s each on 4 vCPUs (AMD EPYC).", "vibrations by B3LYP-D4 in C-PCM water, in PySCF, 3 runs (2 to 14 atoms): 7 to 177 s each on 4 vCPUs (AMD EPYC).", "search by a learned potential (OrbMol-v2) plus a model of solvation, 2 runs (2 to 7 atoms): 11 to 22 s each on 4 vCPUs (AMD EPYC).", "def2-TZVPD single points in PySCF, in four functionals in SMD water, and in ωB97M-V also in C-PCM and a vacuum, 5 runs (2 to 22 atoms): 11 to 565 s each on 4 vCPUs (AMD EPYC, Intel Xeon)."]}